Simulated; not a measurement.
{"formula": "Y2OS2", "space_group": "P2_1/c", "property": "band gap under pressure", "method": {"name": "r²SCAN, from cells of slightly less and more volume with the shape and atoms relaxed, at 0 K", "program": "dft", "known_error": "In our tests of r²SCAN on nine mostly stiff crystals without moments, the gap's dE/d ln V was on average 1.0 eV from the measured one and its dE/dP 7 meV per GPa, though a soft crystal's error per GPa can be many times that."}, "notes": ["The remaining notes are on the crystal's structure and ground state.", "The gap in r²SCAN is typically 20 to 30% too narrow, by our tests."], "caution": "The crystal's structure or ground state is in some doubt; see the notes after the results.", "values": {"gap_slope_with_pressure_meV_per_GPa": -14.6, "gap_slope_with_log_volume_eV": 1.39, "least_direct_gap_slope_with_log_volume_eV": 1.85, "hydrostatic_bulk_modulus_GPa": 95.2}, "structure": {"cell": {"a": 8.282, "b": 6.89, "c": 6.866, "beta": 99.48}, "sites": [["Y", "4e", 0.0757, 0.1444, 0.3217], ["Y", "4e", 0.3612, 0.5541, 0.2497], ["O", "4e", 0.1166, 0.0872, 0.6494], ["S", "4e", 0.1801, 0.6335, 0.5758], ["S", "4e", 0.4241, 0.2234, 0.4694]], "relaxed_in": "r²SCAN", "starting_structure": "a measured one from the Crystallography Open Database"}, "ground_state": {"method": "r²SCAN", "program": "dft", "energy_above_hull_meV_per_atom": 11, "band_gap_eV": 2.95, "magnetic_order": "none"}, "notes_on_the_results": {"notes": ["With 2% less and more volume (steps of 0.02 in ln V), and the shape and atoms relaxed, the pressure changes by +1.99 and −1.82 GPa, which is a bulk modulus of 95.2 GPa. Each 1% of volume changes a by 0.41%, b by 0.24% and c by 0.32%, and the angles too.", "The r²SCAN gap changes by −30 meV when squeezed and by +26 meV when stretched, so dE/d ln V is 1.39 eV and dE/dP is −14.6 meV per GPa.", "The least direct gap changes by −40 meV when squeezed and by +33 meV when stretched, so its dE/d ln V is 1.85 eV and its dE/dP is −19.4 meV per GPa.", "The remaining notes are on the crystal's structure and ground state.", "Learned potentials relaxed some other structures of this formula and put them higher, and DFT didn't calculate them, so one may still be lower."]}, "run_times": {"this_property": ["r²SCAN relaxation in a fixed cell, 7 runs (20 atoms, 112 k-points): from 18 s (3 steps) to 26 s (5 steps) on 16 vCPUs (AMD EPYC), summing to 2.5 min.", "r²SCAN single point with band energies, 3 runs (20 atoms, bands at 58 k-points): from 8 s (24 k-points) to 10 s (30 k-points) on 16 vCPUs (AMD EPYC), summing to 27 s.", "Together these used 47 vCPU-minutes."]}}